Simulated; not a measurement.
{"formula": "Hf3N4", "space_group": "I-43d", "property": "relaxed structure and formation energy", "method": {"name": "r²SCAN", "program": "dft", "known_error": "On compounds other than oxides and halides in our tests, it missed measured formation enthalpies by 0.06 eV per atom and volumes by 1.6% on average. Its competing phases and elements may have used one too. Put on one zero, their energies agreed within 0.13 meV per atom in nine of ten, but about one magnetic run in fifty ended in another state."}, "notes": ["A learned potential took the relaxation's first steps, and DFT finished it. No distortion of lower symmetry was looked for, except any that an order of spins or orbitals brings, so the crystal may be unstable against one.", "The values with spin–orbit coupling rest on a further run, with no atom moved. All the others leave it out.", "The hull is built from a list of measured and predicted phases of these elements, in the same method. Most of those were relaxed by a learned potential and then loosely by DFT, which in a few left the potential's cell as it was.", "In our tests the cohesive energies of 22 transition metals missed by 0.4 eV per atom on average, and a compound carries its elements' errors in proportion.", "The measured crystal that matches it was made under high pressure, and may be only metastable at normal pressure.", "The formation energy is relative to hcp Hf and N₂ molecules.", "A real form can lie above another if it is made at high pressure or temperature. DFT can also misrank two forms, as r²SCAN puts rutile above anatase, and hcp Co above bcc.", "The gap in r²SCAN is typically 20 to 30% too narrow, by our tests.", "With spin–orbit coupling a gap in r²SCAN is usually too narrow, so it needn't be nearer the real one than the gap without."], "structure": {"cell": {"a": 6.708}, "sites": [["Hf", "12a", 0.375, 0, 0.25], ["N", "16c", 0.0649, 0.0649, 0.0649]], "relaxed_in": "r²SCAN", "before_relaxation": {"source": "a measured one from the Crystallography Open Database", "space_group": "I-43d", "cell": {"a": 6.701}, "sites": [["Hf", "12a", 0.375, 0, 0.25], ["N", "16c", 0.063, 0.063, 0.063]]}}, "values": {"formation_energy_eV_per_atom": -1.788, "energy_above_hull_meV_per_atom": 87, "cohesive_energy_eV_per_atom": 7.25, "band_gap_eV": 1.36, "gap_is_direct": true, "least_direct_gap_eV": 1.36, "density_g_per_cm3": 13.02, "volume_Å3_per_atom": 10.78, "magnetic_order": "none", "formation_energy_with_spin_orbit_eV_per_atom": -1.784, "band_gap_with_spin_orbit_eV": 1.25, "least_direct_gap_with_spin_orbit_eV": 1.25, "dimensions_of_bonding": 3, "is_polar": false, "nearest_neighbours_Å": {"Hf–N": 2.19}, "neighbours": {"Hf": "8 N (4 at 2.19 and 4 at 2.46 Å) and 12 Hf (8 at 3.14 and 4 at 3.75 Å)", "N": "6 Hf (3 at 2.19 and 3 at 2.46 Å)"}, "lowest_mixture_of_other_formulas": [{"formula": "Hf4N5", "space_group": "I4/m", "share_of_atoms": 0.964, "formation_energy_eV_per_atom": -1.855, "structure_is_from": "Alexandria"}, {"formula": "N2", "space_group": "Pa-3", "share_of_atoms": 0.036, "formation_energy_eV_per_atom": -0.016, "structure_is_from": "the Materials Project"}], "energy_above_that_mixture_meV_per_atom": 1}, "measured": ["Measured at an unlisted temperature: a = 6.701 Å (Zerr et al., Nature Materials, 2003; COD 1533300). That crystal was made under high pressure. The relaxed volume is 0.3% larger. In the measured cell, the relaxed fractional coordinates put every atom within 0.03 Å of its measured place.", "The measured band gap is 1.8 eV, at an unstated temperature, by x-ray absorption and emission, taken here to be of the form with space group I-43d (Yablonskikh et al., Physica Status Solidi, 2014).", "The measured bulk modulus is 227 GPa, by x-ray diffraction under pressure, on a polycrystal (Dzivenko, thesis, 2009).", "A measured gap includes the effects of vibrations and of spin–orbit coupling, which usually narrow it, and an optical one is lower again by the exciton's binding. Where the gap is indirect, a value that isn't said to be direct or indirect may be the lowest direct gap.", "Measured: band gap 2.05 eV (soft X-ray absorption and emission spectroscopy).", "Measured: band gap 1.8 eV (cubic (c-Hf3N4)).", "Measured: band gap 1.8 eV (cubic Th3P4 type, nearly direct; spectroscopy combined with theory, soft X-ray spectroscopy).", "Measured: density 13.06 g/cm³ (cubic (c-Hf3N4)).", "Measured: volume 10.75 Å³/atom (diffraction)."], "notes_on_the_results": {"notes": ["Through its 8 N, Hf shares faces with 8 Hf, edges with 4 Hf, and corners with 8 Hf.", "The crystal lies 87 meV per atom above another structure of this formula, one from OQMD in space group C2/m. That structure has a formation energy of −1.875 eV per atom and 13.1 Å³ per atom, and is listed with 7 atoms in its primitive cell. On its own mesh of k-points, that structure's gap is 1.3 eV in r²SCAN.", "The relaxed crystal is itself among the listed phases, one from the Materials Project, and the Materials Project or the COD lists a sample in its space group.", "No moments survive from a start with parallel spins.", "The band gap is direct, at Γ."]}, "run_times": {"relaxation_and_ground_state": ["r²SCAN single point, 3 runs (14 atoms): from 4 s (4×4×4 k-mesh) to 10 s (7×7×7 k-mesh) on 4 vCPUs, summing to 23 s.", "r²SCAN relaxation (14 atoms, 4×4×4 k-mesh, 4 steps): 6 s on 4 vCPUs (Intel Xeon).", "r²SCAN single point with band energies, 2 runs (14 atoms, 4×4×4 k-mesh): 7 s (bands at 2 k-points) and 12 s (bands at 32 k-points) on 4 vCPUs (Intel Xeon).", "r²SCAN+SOC single point with band energies (14 atoms, 4×4×4 k-mesh, bands at 6 k-points): 17 s on 4 vCPUs (AMD EPYC).", "r²SCAN+SOC single point with band energies (14 atoms, 4×4×4 k-mesh, with a search for the band edges over many further k-points): 13 s on 16 vCPUs (Intel Xeon).", "Together these used 7.8 vCPU-minutes."]}}